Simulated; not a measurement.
{"formula": "AgAl", "space_group": "Pmmn", "property": "relaxed structure and formation energy", "method": {"name": "r²SCAN", "program": "dft", "known_error": "On alloys and other crystals with few anions or none in our tests, it missed measured formation enthalpies by 0.05 eV per atom and volumes by 1.5% on average. Its competing phases and elements may have used any of our builds. Put on one zero, their energies agreed within 0.13 meV per atom in nine of ten, but about one magnetic run in fifty ended in another state."}, "notes": ["A learned potential took the relaxation's first steps, and DFT finished it. No distortion of lower symmetry was looked for, except any that an order of spins or orbitals brings, so the crystal may be unstable against one.", "The hull is built from a list of measured and predicted phases of these elements, in the same method. Most of those were relaxed by a learned potential and then loosely by DFT, which in a few left the potential's cell as it was.", "In our tests the cohesive energies of 22 transition metals missed by 0.4 eV per atom on average, and a compound carries its elements' errors in proportion.", "The states at the Fermi level are averaged over about 0.1 eV.", "The formation energy is relative to fcc Ag and fcc Al."], "structure": {"origin_choice": 2, "cell": {"a": 3.05, "b": 3.919, "c": 5.473}, "sites": [["Ag", "2a", 0.25, 0.25, 0.1409], ["Al", "2a", 0.25, 0.25, 0.6334]], "relaxed_in": "r²SCAN", "before_relaxation": {"source": "a guess, made by putting other elements into another crystal's structure, and relaxing or resizing it with learned potentials", "space_group": "Pmmn", "origin_choice": 2, "cell": {"a": 3.007, "b": 3.943, "c": 5.536}, "sites": [["Ag", "2a", 0.25, 0.25, 0.1417], ["Al", "2a", 0.25, 0.25, 0.6337]]}}, "values": {"formation_energy_eV_per_atom": -0.043, "energy_above_hull_meV_per_atom": 0, "cohesive_energy_eV_per_atom": 3.27, "band_gap_eV": 0.0, "states_at_fermi_level_per_eV_per_atom": 0.21, "unenhanced_sommerfeld_coefficient_mJ_per_K2_per_mol_of_atoms": 0.49, "density_g_per_cm3": 6.85, "volume_Å3_per_atom": 16.35, "magnetic_order": "none", "dimensions_of_bonding": 3, "is_polar": false, "nearest_neighbours_Å": {"Ag–Al": 2.69}, "neighbours": {"Ag": "6 Al (1 at 2.69, 4 at 2.77 and 1 at 2.78 Å) and 6 Ag (4 at 2.92 and 2 at 3.05 Å) [cuboctahedron]", "Al": "6 Ag (1 at 2.69, 4 at 2.77 and 1 at 2.78 Å) and 6 Al (4 at 2.88 and 2 at 3.05 Å) [cuboctahedron]"}, "lowest_mixture_of_other_formulas": [{"formula": "Ag3Al", "space_group": "R3", "share_of_atoms": 0.667, "formation_energy_eV_per_atom": -0.064, "structure_is_from": "the Materials Project"}, {"formula": "Al", "share_of_atoms": 0.333}], "energy_above_that_mixture_meV_per_atom": -1}, "measured": ["Measured on AlAg (R-3m): volume 17.18 Å³/atom (diffraction)."], "notes_on_the_results": {"notes": ["Another structure of this formula, in space group R-3m, lies 19 meV per atom above the crystal.", "The relaxed crystal is itself among the listed phases, one built by analogy with a form of Ag₂ZnAl.", "No lower state came from starting with parallel spins."]}, "run_times": {"relaxation_and_ground_state": ["The learned potential PET-MAD, first guess at the structure, which DFT may not use (4 atoms): 9 s on 4 vCPUs (AMD EPYC).", "r²SCAN single point, 4 runs (4 atoms): from 5 s (490 k-points, light settings) to 9 s (490 k-points, spin-polarised, light settings) on 4 vCPUs (AMD EPYC), summing to 27 s.", "r²SCAN relaxation (4 atoms, 560 k-points, 7 steps): 11 s on 4 vCPUs (AMD EPYC).", "r²SCAN relaxation (4 atoms, 3,168 k-points, 7 steps): 15 s on 16 vCPUs (AMD EPYC).", "r²SCAN single point with band energies (4 atoms, 630 k-points, bands at 518 k-points): 13 s on 4 vCPUs (AMD EPYC).", "Together these used 8.0 vCPU-minutes."]}}